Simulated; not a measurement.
{"step": "NH* + O* → OH* + N*", "face": "CoSi(100)", "about": "Part of a network of reactions for the thermal atomic layer deposition of CoSi on itself. The slab was cut from the crystal at rev-vdW-DF2's lattice (a = 4.419 Å), and is 7.5 Å thick, with its lowest 50% of atoms held and Co and Si outermost. In rev-vdW-DF2 it had the lowest surface energy, by only 1 to 3%, of 29 endings of 6 low-index faces that aren't polar, each in its smallest cell, at chemical potentials midway between those of the film's equilibria with its two neighbouring solids. In rev-vdW-DF2's tests of this slab with Cl, CO and an adatom, a finer k-mesh than the energies' moved an energy of adsorption by up to 0.008 eV (0.5%), a wider cell (where the site was the same) by 0.005 eV (0.3%), and more held layers by 0.01 eV (0.7%), where the percentages are of those energies' mean size. The clean slab has no moment in rev-vdW-DF2, but r²SCAN+rVV10 has a magnetic state that is 20 meV an atom lower, which isn't used.", "method": "Plane-wave PAW DFT in our DFT code. rev-vdW-DF2 made the structures and vibrations, from starts that learned potentials proposed, and r²SCAN+rVV10, optB88-vdW and RPBE are single points on those structures. optB88-vdW is close kin to rev-vdW-DF2, so their agreement shows little, and RPBE has no dispersion, so it binds large fragments too weakly. A star marks what is adsorbed. Each fragment is alone in its cell on a clean face, where a film that grows is crowded and rough. Energies are electronic, with no zero-point energy unless they say so. The slab is Co48Si48, with its lowest 48 atoms held, in a cell of 1.17 nm² by 22.5 Å, with a dipole correction. Its k-mesh is 2×2 shifted for structures and 3×3 for energies, which are extrapolated from a Gaussian smearing of 0.2 eV. Each energy had a search for lower electronic states. rev-vdW-DF2's also tested for a magnet, and the other methods have spin only where it found one. Wavenumbers are with the slab held still, so by the reduced mass the stretch of a bond to one of its atoms is too low, by up to about half where that atom is much the lighter. Reactants and products are each at their lowest found, and apart, from runs that aren't among those timed here. Atoms count as bonded within 1.22 times the sum of their covalent radii plus 0.1 Å, and hollows of different stacking aren't told apart.", "search": "The learned potential PET-MAD began 18 scans and 40 guesses with the bonds half made, and refined the lowest, which it also tried at 24 other places. Another learned potential climbed from 32 copies of the lowest tops. DFT tried 4 of the lowest paths, and a lower one may exist. Moves between sites and conformers are taken to be faster than the step. One calculator jumped between all these structures, which is the likely cause of any warning on its trajectory's energy.", "known_errors": ["Against 15 barriers of small molecules on Ru, Rh, Ir and NiAl, derived from measurements (three are those of functionals that match molecular beams, one of them RPBE), the mean absolute error was 0.41 eV (46% of the mean size) in rev-vdW-DF2, 0.50 (55%) in r²SCAN+rVV10, 0.35 (39%) in optB88-vdW and 0.16 (18%) in RPBE. On average rev-vdW-DF2 put the 7 from the gas 0.56 eV (77%) too low, the 5 splittings on the surface 0.29 eV (31%) too low and the 3 recombinations 0.28 eV (22%) too high. In rev-vdW-DF2, 29 differences between them of over 0.2 eV (0.87 on average) were 58% off, and 86% had the right sign. So rev-vdW-DF2 missed our pass mark (0.2 eV and 25%, with differences under 50% off and 85% right in sign). RPBE met it. Trends between faces are barely tested. No measured case had a halogen, a precursor or a large ligand, or was on Mo or a silicide.", "A random 162 steps were searched again on PET-MAD alone, about three times as hard and from another seed. In rev-vdW-DF2 its top was over 0.1 eV lower (about 14% of a typical barrier) in 24, and that much higher in 11. Only 10 of the lower ones were converged saddles that lead to the products, and those were at most 0.5 eV lower.", "As a test of the program alone, VASP made r²SCAN+rVV10 single points on the same structures for 1099 steps of smaller fragments without spin. Its barriers differed from our DFT code's by a mean 0.004 eV (0.6% of their mean size), and by at most 0.03."], "outcome": "The top is a saddle that was converged on DFT's forces, with a negative curvature along its mode. DFT relaxations from its two sides gave the structures before and after it. Those could stop at 0.05 eV/Å, so either may be a shelf and no true minimum.", "top_above_the_reactants_eV": {"rev-vdW-DF2": 1.01, "r²SCAN+rVV10": 0.92, "optB88-vdW": 1.09, "RPBE": 0.98, "range": "0.17 eV, 17% of their mean size (0.17 eV without RPBE)"}, "reaction_energy_eV": {"rev-vdW-DF2": 0.49, "r²SCAN+rVV10": 0.34, "optB88-vdW": 0.54, "RPBE": 0.31, "range": "0.23 eV, 55% of their mean size (0.20 eV without RPBE)", "signs": "agree"}, "rates": {"about": "By transition-state theory, at kT/h over the highest in free energy of the top and the two sides, with no tunnelling, diffusion or count of equivalent paths. Where two fragments meet, a constant is per site, and is to be multiplied by both coverages. The adsorbate's atoms vibrate harmonically on a rigid slab, with imaginary modes and those under 50 cm⁻¹ raised to that, which understates the entropy of what is loosely bound.", "°C": [200, 300, 400], "forward": {"rev-vdW-DF2_zero_point_change_to_the_top_eV": -0.12, "rev-vdW-DF2_prefactor_over_the_top_at_300_°C_per_s": "8.8e+12", "log10_rate_constant_per_s": {"rev-vdW-DF2": [3.5, 5.2, 6.4], "r²SCAN+rVV10": [4.5, 6.0, 7.0], "optB88-vdW": [2.6, 4.4, 5.7], "RPBE": [3.8, 5.4, 6.6], "range": [1.9, 1.6, 1.3], "range_without_RPBE": [1.9, 1.6, 1.3]}}, "backward": {"rev-vdW-DF2_zero_point_change_to_the_top_eV": -0.11, "rev-vdW-DF2_prefactor_over_the_top_at_300_°C_per_s": "2.6e+12", "log10_rate_constant_per_s": {"rev-vdW-DF2": [8.1, 8.9, 9.4], "r²SCAN+rVV10": [7.4, 8.3, 8.9], "optB88-vdW": [7.7, 8.5, 9.1], "RPBE": [6.5, 7.5, 8.2], "range": [1.6, 1.4, 1.2], "range_without_RPBE": [0.7, 0.6, 0.5]}}}, "in_rev-vdW-DF2": {"apart": {"NH*": "N to 1 Co and 2 Si", "O*": "O to 1 Co and 2 Si", "N*": "N to 1 Co and 2 Si", "OH*": "O to 1 Co and 1 Si"}, "along_the_path": {"before": {"eV_against_the_top_on_the_structures_mesh": -0.69, "parting_N1–H2_Å": 1.03, "forming_H2–O3_Å": 2.6, "bonded": "N to 2 Co and 2 Si; O to 1 Co and 1 Si"}, "top": {"eV_against_the_top_on_the_structures_mesh": 0.0, "parting_N1–H2_Å": 1.27, "forming_H2–O3_Å": 1.27, "bonded": "N to 1 Co and 2 Si; O to 1 Co and 1 Si"}, "after": {"eV_against_the_top_on_the_structures_mesh": -0.47, "parting_N1–H2_Å": 2.35, "forming_H2–O3_Å": 0.98, "bonded": "N to 1 Co and 2 Si; O to 1 Co and 1 Si"}}, "at_the_top": {"bonds_to_the_slab_Å": {"N1–Si(s)": [1.75, 1.85], "N1–Co(s)": [1.99], "O3–Si(s)": [1.68], "O3–Co(s)": [2.04]}, "own_bonds_Å": {"N1–H2": 1.27}, "bader_charge_e": -2.65, "bader_charges_e": {"N1": -1.85, "H2": 0.55, "O3": -1.34}, "work_function_eV": {"clean": 4.79, "with_it": 4.97}, "d_band_centre_of_the_bonded_atoms_when_clean_eV": -1.05, "moment_of_the_cell_μB": 0.49, "largest_move_of_a_slab_atom_Å": 0.23, "wavenumbers_cm-1": "1376i 247 302 449 484 617 717 1195 1518", "structure_Å": "N1 0.00 0.00 0.67; H2 0.84 -0.59 1.42; O3 2.05 -0.96 1.40; Si(s) -0.05 -1.22 -0.72; Si(s) -0.51 1.57 0.08; Co(s) 1.81 0.46 -0.03; Si(s) 2.70 -1.84 0.13"}}, "doubts": ["Some of these results are doubtful; see the notes after them."], "notes_on_the_results": {"doubts": ["N* has a moment, but r²SCAN+rVV10 would make the whole slab a magnet. So that method ran without spin, and its energy includes rev-vdW-DF2's change with spin, of -0.01 eV.", "OH* has a moment, but r²SCAN+rVV10 would make the whole slab a magnet. So that method ran without spin, and its energy includes rev-vdW-DF2's change with spin, of -0.00 eV.", "The top has a moment, but r²SCAN+rVV10 would make the whole slab a magnet. So that method ran without spin, and its energy includes rev-vdW-DF2's change with spin, of -0.01 eV."]}, "run_times": ["a search for a fragment's poses with the learned potential PET-MAD (98 atoms): 155 s on 16 vCPUs (AMD EPYC).", "a search for a step's saddles with the learned potential PET-MAD (99 atoms): 548 s on 16 vCPUs (AMD EPYC).", "rev-vdW-DF2 search for a saddle and its ends in our DFT code, with the learned potential PET-MAD choosing the steps, 2 runs (99 atoms): 585 to 902 s each on 16 vCPUs (AMD EPYC).", "rev-vdW-DF2 relaxation of a slab in our DFT code (96 atoms): 26 s on 16 vCPUs (AMD EPYC).", "rev-vdW-DF2 single point on a slab in our DFT code, with a search for lower electronic states, 4 runs (96 to 99 atoms): 20 to 889 s each on 16 vCPUs (AMD EPYC).", "r²SCAN+rVV10 single point on a slab in our DFT code, with a search for lower electronic states, 2 runs (96 to 99 atoms): 140 to 239 s each on 16 vCPUs (AMD EPYC).", "optB88-vdW single point on a slab in our DFT code, with a search for lower electronic states, 2 runs (96 to 99 atoms): 38 to 1,616 s each on 16 vCPUs (AMD EPYC).", "RPBE single point on a slab in our DFT code, with a search for lower electronic states, 2 runs (96 to 99 atoms): 33 to 987 s each on 16 vCPUs (AMD EPYC).", "searches for saddles and their ends with a learned potential, and not DFT (99 atoms): 6 s on one shared H100.", "rev-vdW-DF2 force constants of an adsorbate by finite differences in our DFT code (99 atoms): 344 s on 16 vCPUs (AMD EPYC)."]}